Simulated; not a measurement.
{"formula": "PbTe", "space_group": "Fm-3m", "property": "an insulator's quasiparticle gap, as photoemission measures it", "method": {"name": "G₀W₀, starting from the crystal as relaxed in r²SCAN+rVV10", "program": "dft", "settings": {"start": "HSE06"}, "as_run": ["G₀W₀ from HSE06, by the DFT code, on the structure that r²SCAN+rVV10 relaxed in the DFT code, with the screening's full dependence on frequency and without spin–orbit coupling or phonons."], "by_quantity": ["band gap, least direct gap: G₀W₀ from HSE06"], "in_general": "One step of many-body perturbation theory corrects a starting functional's band edges for screened exchange and correlation. Excitons, phonons and spin–orbit coupling, which usually lower absorption edges, are left out. Started from r²SCAN it averaged 0.1 eV above 24 simple solids' measured gaps, and started from HSE06 0.3, scattering by 0.2. From r²SCAN, shallow filled d levels left gaps too narrow, by 1.4 eV in CuCl and 0.5 in ZnO, probably partly because our basis is incomplete. The DFT code calculates the quasiparticle levels. Our own scripts extrapolate them in plane waves and k-points, interpolate the corrections onto the crystal's denser bands, and for heavy atoms may estimate spin–orbit coupling from its effect in r²SCAN."}, "notes": ["G₀W₀ from HSE06, by the DFT code, on the structure that r²SCAN+rVV10 relaxed in the DFT code, with the screening's full dependence on frequency and without spin–orbit coupling or phonons."], "structure": {"cell": {"a": 6.492}, "sites": [["Pb", "4a", 0, 0, 0], ["Te", "4b", 0.5, 0.5, 0.5]], "relaxed_in": "r²SCAN+rVV10", "starting_structure": "a measured one from the Crystallography Open Database"}, "values": {"band_gap_by_G₀W₀_from_HSE06_in_eV": 1.29, "least_direct_gap_by_G₀W₀_from_HSE06_in_eV": 1.29, "excess_of_the_least_direct_gap_over_the_band_gap_by_G₀W₀_from_HSE06_in_eV": 0}, "notes_on_the_results": {"notes": ["Band gap by G₀W₀: 1.29 eV, direct, at L.", "In HSE06, G₀W₀'s two edge states lie 1.15 eV apart. With bare exact exchange in place of HSE06's exchange and correlation they would lie 4.8 eV apart, so screening takes back 3.5 eV. The quasiparticles' weights Z are 0.78 at the top and 0.80 at the bottom.", "Convergence: 216 k-points, with the screening and the empty bands cut off at 100 eV, give an unconverged 1.13 eV. Extrapolating the mesh, from 64 and 216 points, changes that by +0.02 eV. Extrapolating the basis, by runs with harder PAW files and cutoffs of up to 600 eV on a coarser mesh, from r²SCAN, changes it by +0.13 eV. The numerical error is about ±0.06 eV, mostly from the basis.", "Spin–orbit coupling narrows r²SCAN's gap by 0.95 eV."], "on_the_method": {"caveats": ["The numerical error is about ±0.06 eV, mostly from the basis."], "uncertainty_of_the_calculation": {"band gap": "0.06 eV"}}}, "run_times": {"this_calculation": ["G₀W₀@HSE06 quasiparticle energies with their ground state, 2 runs (2 atoms, 170 bands, 100 eV screening cutoff): 37 s (4×4×4 k-mesh) and 2.3 min (6×6×6 k-mesh) on 4 vCPUs (Intel Xeon).", "G₀W₀@r²SCAN quasiparticle energies with their ground state, 3 runs (2 atoms, 2×2×2 k-mesh): from 3 s (170 bands, 100 eV screening cutoff) to 2.3 min (1,261 bands, 400 eV screening cutoff) on 4 vCPUs (Intel Xeon), summing to 2.9 min.", "G₀W₀@r²SCAN quasiparticle energies with their ground state (2 atoms, 2×2×2 k-mesh, 2,301 bands, 600 eV screening cutoff): 10 min on 16 vCPUs (Intel Xeon).", "r²SCAN+rVV10 single point with band energies (2 atoms, 5×5×5 k-mesh, bands at 17 k-points): 2 s on 4 vCPUs (Intel Xeon).", "r²SCAN single point, 2 runs (2 atoms): 1 s (5×5×5 k-mesh) and 2 s (8×8×8 k-mesh) on 4 vCPUs (Intel Xeon).", "r²SCAN single point with band energies, 3 runs (2 atoms, 5×5×5 k-mesh): from 1 s (bands at 13 k-points) to 8 s (bands at 7 k-points) on 4 vCPUs (Intel Xeon), summing to 11 s.", "r²SCAN+SOC single point with band energies, 2 runs (2 atoms, 5×5×5 k-mesh): 21 s (bands at 7 k-points) and 38 s (with a search for the band edges over many further k-points) on 4 vCPUs (Intel Xeon).", "Together these used 3.2 vCPU-hours."]}}